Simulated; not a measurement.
{"formula": "Ca2AgAuP2", "space_group": "P-6m2", "property": "Mössbauer parameters", "of": {"nucleus": "197Au"}, "method": {"name": "r²SCAN", "program": "dft", "known_error": "Those of linear gold(I) were 11 to 38% too small, and those of square-planar gold(III) up to 1.9 mm/s off, most of all where the measured one is near zero."}, "notes": ["Spin–orbit coupling is left out, which can move the gradients at and beside Au. In our tests it moved some heavy elements' by next to nothing, and Bi's in Bi₂Se₃ by over half.", "The line was fitted to shifts from −1.47 to +2.45 mm/s, so one outside that range may be further off."], "structure": {"cell": {"a": 4.29, "c": 7.837}, "sites": [["Ca", "2g", 0, 0, 0.2501], ["Ag", "1c", "1/3", "2/3", 0], ["Au", "1f", "2/3", "1/3", 0.5], ["P", "1d", "1/3", "2/3", 0.5], ["P", "1e", "2/3", "1/3", 0]], "relaxed_in": "r²SCAN", "starting_structure": "a calculated one from the Open Quantum Materials Database"}, "values": {"sites": {"Au": {"isomer_shift_mm_per_s": null, "quadrupole_splitting_mm_per_s": 5.3, "Vzz_1e21_V_per_m2": 50.0, "asymmetry": 0, "Vzz_axis": "along c"}}}, "ground_state": {"method": "r²SCAN", "program": "dft", "energy_above_hull_meV_per_atom": 14, "magnetic_order": "none"}, "notes_on_the_results": {"notes": ["The parameters are for atoms at rest. Velocities are for the γ ray of 77.3 keV. The splitting has the sign of eQVzz, for the ground level's tabulated quadrupole moment Q of +547 mb (Stone, IAEA, INDC(NDS)-0833, 2021).", "At Au the isomer shift comes out as +3.29 mm/s.", "By Löwdin's projections in the DFT code, Au's d orbitals hold 9.62 electrons, and dxy + dx²−y² − (dxz + dyz)/2 − dz² is −0.07, with z along the axis of Vzz. These counts move charge from anions to cations, so they compare only between sites with like neighbours, and to about 0.03 electron. A positive imbalance makes Vzz more positive, but uneven p orbitals, which aren't counted, often outweigh it.", "The isomer shift is against a source in Pt, from the density at the nucleus by a straight line that is fitted to the measured shifts of 12 sites. It misses those by nearly a fifth of their range, so the shift isn't given as a value."]}, "run_times": {"this_property": ["r²SCAN single point with electric field gradients (6 atoms, 3,971 k-points): 38 s on 4 vCPUs (Intel Xeon).", "r²SCAN single point with electric field gradients on a coarser k-mesh as a check (6 atoms, 1,800 k-points): 40 s on 4 vCPUs (Intel Xeon).", "r²SCAN single point (6 atoms, 1,008 k-points): 23 s on 4 vCPUs (AMD EPYC).", "Together these used 6.7 vCPU-minutes."]}}